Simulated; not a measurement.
{"material": "amorphous Hf₂Si₂O₅N₂", "defect": "interstitial Cu", "method": "These results are calculated by density functional theory, in the hybrid HSE06 unless a key names another functional. The film is modelled by 6 periodic cells, with no surface, which were chosen from 12 for a low energy, a wide gap and few dangling bonds. First the learned potential PET-MAD-S 1.6 quenched them from the melt at about 70 K/ps, with springs to keep hot anions from pairing. r²SCAN then aged each by keeping whichever of over 100 local disturbances lowered it, and r²SCAN+rVV10 relaxed it to zero stress. Plain r²SCAN then relaxed its atoms once more. Each site is a random hollow of a cell. The film only relaxes about the defect, and isn't melted or annealed with it, so an impurity that was there during growth may be bonded otherwise. The search can move the defect by a bond or more, and to another place at each charge. Our plane-wave PAW DFT code relaxed each charge at fixed volume and spin, first in r²SCAN (500 eV) from distorted starts and from the neighbouring charges' structures, and then in HSE06 (450 eV) from the best of those, and at some sites also from the bond that two holes make in the cell with nothing added, at Γ. Spin–orbit coupling and zero-point motion are left out. Charged cells have Kumagai and Oba's correction, and vertical levels that of Gake et al., both in our own code, with the film's dielectric constants from perturbation theory in r²SCAN, at Γ in one to three of its cells. A carrier that is trapped away from the defect gets a point charge of its own, even in a neutral cell. Where such a neutral has one pair and no spin, the defect's point charge is shifted by the dipole of the ions' moves. With a distant carrier the correction is rough, and can be off by more than the error stated below.", "known_error": "In our tests, mostly on vacancies, H and main-group guests in oxides and nitrides, a site's thermodynamic level in HSE06 moved by 0.05 eV in VASP at the same structures (root mean square), by 0.2 in a cell four times as large, and by 0.2 with 60% more starts, which moved a mean of six sites by 0.1. Most hardly moved, and a few by 1 eV or more. Those starts moved HSE06's vertical levels by 0.4 eV, and formation energies in both HSE06 and r²SCAN by 0.2, apart from two sites in Si₃N₄. Where we compared them, HSE06's gaps of such cells lay from about 1.5 eV under measured ones (SiO₂ and AlN) to about 1 over (Nb₂O₅), so whether a level near an edge is in a real film's gap isn't settled.", "check_against_measurements": "We found no measured level of an identified defect in an amorphous nitride. In HSE06, eleven vertical levels in amorphous oxides were 0.9 eV from measured absorption, photoemission and detrapping energies (root mean square), which misses our bar of 0.6, though an absorption also has the attraction that these leave out. The error in a change was 1.2 eV, against 2.1 for predicting none. HSE06's thermodynamic levels in two silicate glasses failed against redox potentials in melts: under 80% of pairs were in order, and changes were worse than predicting none. A melt compensates each charge and these cells don't, and the errors follow the defect's charge, by about 1 eV for each unit.", "definitions": "A level is the Fermi level at which two relaxed charges are equal in energy, whatever barrier lies between them. A vertical level keeps the atoms of its first charge, and has no attraction between electron and hole. Each method's edges are its own highest filled and lowest empty levels of the same cell with nothing added. They can be tail states, and they and the film's own traps can lie on the miscoordinated atoms that a fast quench leaves. U is the level at which a charge gains an electron less that at which it loses one. It is given only at sites where every carrier is on or beside the defect, and the spin on the Cu changes in both steps with no bond between anions made or broken, so its mean needn't be the difference of the mean levels. A carrier counts as spread if under about half of it lies in a sphere of 15 atoms' volume. So small a cell can't hold a shallow, hydrogen-like state. A state with no unpaired electron is spin-restricted. Each method has its own state of each charge, which is the lowest that it found before any correction, except that one with a spread carrier has to be 0.7 eV lower to count, and one with a carrier trapped elsewhere 0.5 eV. Charges that weren't tried can be lower, as the film itself can trap further carriers. A bond is any contact within 0.45 Å of the covalent radii's sum that no third atom bridges at over 80°. But two cations, or two anions, that have two N or O neighbours in common count as bonded only if they share a filled orbital near the gap. Formation energies have the Fermi level at the method's own valence edge, and exchange atoms with fcc Cu. They leave out what the glass itself gained, where undoing the defect shows a gain. If the Cu held all the change, its formal valence would be the charge. An atom's spin or share is that in its Voronoi cell. Where a state lists contacts between the film's cations, two that have an N or O neighbour in common appear only if they share a filled orbital near the gap. A real bond can be missing from that list.", "charges_tried": ["+3", "+2", "+1", "0", "−1"], "site": "5 of 6", "place_angstrom": [4.95, 3.93, 7.58], "the_host_cells_atoms_by_number_of_bonds_in_r2scan": {"Hf": {"4": 2, "5": 2, "6": 10, "7": 6}, "N": {"3": 11, "4": 8, "5": 1}, "O": {"2": 23, "3": 24, "4": 3}, "Si": {"4": 20}}, "structure_before_relaxing_made_from_the_r2scan_host": {"lattice_angstrom": [[10.618, -0.481, -0.106], [-0.513, 11.614, -0.284], [-0.089, -0.256, 11.61]], "positions_angstrom": {"Hf1": [6.09, 10.87, 4.7], "Hf2": [5.88, 0.7, 11.68], "Hf3": [9.76, 3.67, 6.21], "Hf4": [1.76, 4.45, 9.17], "Hf5": [2.47, 8.96, 8.69], "Hf6": [9.91, 1.91, 2.24], "Hf7": [1.46, 0.13, 4.27], "Hf8": [2.86, 9.08, 4.97], "Hf9": [1.27, 7.53, 0.09], "Hf10": [4.61, 1.4, 3.72], "Hf11": [6.99, 8.47, 8.68], "Hf12": [1.08, 6.0, 3.4], "Hf13": [9.9, 6.25, 8.95], "Hf14": [1.81, 0.58, 9.73], "Hf15": [5.32, -0.4, 8.41], "Hf16": [8.43, -0.03, 9.3], "Hf17": [5.89, 6.72, 4.88], "Hf18": [1.42, 6.44, 6.51], "Hf19": [10.07, 9.62, 10.82], "Hf20": [10.38, 9.17, 7.0], "N21": [6.14, 7.63, 6.65], "N22": [10.36, 0.13, 10.39], "N23": [6.43, 0.44, 9.86], "N24": [4.68, 5.22, 5.79], "N25": [2.71, 1.22, 2.49], "N26": [1.7, 9.86, 3.48], "N27": [3.56, 3.17, 3.98], "N28": [1.33, 4.07, 2.5], "N29": [8.08, 9.82, 10.1], "N30": [0.23, 5.09, 7.69], "N31": [3.77, 3.9, 9.77], "N32": [4.62, 10.05, 6.0], "N33": [8.84, 2.13, 9.4], "N34": [4.44, 7.88, 3.98], "N35": [3.41, 7.6, 6.94], "N36": [6.13, 10.68, 0.53], "N37": [3.26, 1.52, 11.28], "N38": [-0.24, 3.24, 0.46], "N39": [10.15, 5.33, 4.83], "N40": [0.63, 1.97, 3.83], "O41": [10.26, 7.29, 3.1], "O42": [2.8, 5.41, 7.72], "O43": [8.35, 2.83, 2.98], "O44": [2.47, 7.1, 2.05], "O45": [5.02, 6.34, 1.87], "O46": [7.47, 2.22, 0.49], "O47": [5.77, 5.27, 11.04], "O48": [8.82, 7.84, 8.15], "O49": [6.4, 3.51, 9.19], "O50": [4.63, 1.17, 7.47], "O51": [4.69, 9.06, 8.51], "O52": [9.15, 0.14, 1.98], "O53": [9.87, 9.94, 2.9], "O54": [4.3, 8.8, 1.39], "O55": [5.83, 2.0, 2.27], "O56": [2.04, 4.97, 5.07], "O57": [7.78, 6.66, 4.2], "O58": [4.47, 3.91, 0.88], "O59": [8.12, 3.71, 7.21], "O60": [2.02, 1.0, 7.81], "O61": [5.23, 5.86, 8.55], "O62": [1.74, 7.43, 4.76], "O63": [2.45, 8.1, 10.43], "O64": [8.56, 4.93, 9.47], "O65": [5.99, 1.1, 5.02], "O66": [6.79, 4.5, 1.77], "O67": [2.13, 4.4, -0.09], "O68": [7.2, 9.95, 3.24], "O69": [10.13, 1.73, 6.39], "O70": [0.36, 5.96, 1.21], "O71": [8.37, 9.26, 0.91], "O72": [1.72, 9.71, 6.63], "O73": [3.01, 10.9, 9.09], "O74": [3.08, 0.7, 5.34], "O75": [7.27, -1.31, 8.09], "O76": [9.26, 10.97, 7.5], "O77": [0.87, 5.91, 10.16], "O78": [10.39, 10.8, 5.43], "O79": [0.55, 10.12, 9.12], "O80": [3.05, 3.07, 6.58], "O81": [-0.44, 8.03, 10.62], "O82": [4.67, 10.92, 3.02], "O83": [0.99, 2.65, 9.65], "O84": [9.69, 7.99, 5.55], "O85": [0.76, 7.8, 7.92], "O86": [1.76, -0.21, 0.22], "O87": [0.51, 9.14, 1.12], "O88": [6.41, 8.04, 10.59], "O89": [8.33, -0.1, 5.69], "O90": [3.76, 11.34, 0.65], "Si91": [7.13, 2.93, 1.91], "Si92": [9.35, 6.81, 4.5], "Si93": [3.2, 1.47, 6.83], "Si94": [5.55, 5.13, 0.95], "Si95": [10.17, 1.83, 10.39], "Si96": [4.04, 7.54, 2.38], "Si97": [8.38, 10.25, 2.23], "Si98": [0.35, 9.21, 2.73], "Si99": [4.81, 8.63, 6.88], "Si100": [9.75, 0.18, 6.35], "Si101": [8.0, 3.52, 8.86], "Si102": [7.07, 9.29, 11.37], "Si103": [0.84, 4.42, 0.93], "Si104": [4.27, 6.06, 7.24], "Si105": [4.78, 10.32, 1.49], "Si106": [3.4, 3.22, 11.27], "Si107": [2.08, 2.71, 3.21], "Si108": [3.43, 4.12, 5.36], "Si109": [5.3, 4.61, 9.61], "Si110": [2.92, 0.67, 0.92], "Cu111": [4.95, 3.93, 7.58]}}, "gap_in_hse06_ev": 4.62, "gap_in_r2scan_ev": 3.65, "levels": [{"charges": "+3/+2", "above_valence_edge_in_hse06_ev": null, "below_conduction_edge_in_hse06_ev": null, "notes_on_hse06": ["Here there is no value, as our model of point charges can't reliably place the carriers of charge +3."]}, {"charges": "+2/+1", "above_valence_edge_in_hse06_ev": 0.89, "below_conduction_edge_in_hse06_ev": 3.73, "above_valence_edge_in_r2scan_ev": 0.28}, {"charges": "+1/0", "above_valence_edge_in_hse06_ev": 3.62, "below_conduction_edge_in_hse06_ev": 1.0, "above_valence_edge_in_r2scan_ev": 2.9}, {"charges": "0/−1", "above_valence_edge_in_hse06_ev": 3.46, "below_conduction_edge_in_hse06_ev": 1.16, "above_valence_edge_in_r2scan_ev": 2.71}, {"charges": "+3/+1", "above_valence_edge_in_hse06_ev": null, "below_conduction_edge_in_hse06_ev": null, "notes_on_hse06": ["Here there is no value, as our model of point charges can't reliably place the carriers of charge +3."]}, {"charges": "+1/−1", "above_valence_edge_in_hse06_ev": 3.54, "below_conduction_edge_in_hse06_ev": 1.08, "above_valence_edge_in_r2scan_ev": 2.8}], "vertical_levels": [{"from_charge": "+2", "to_charge": "+1", "above_valence_edge_in_hse06_ev": 2.15, "below_conduction_edge_in_hse06_ev": 2.47}, {"from_charge": "0", "to_charge": "+1", "above_valence_edge_in_hse06_ev": 2.13, "below_conduction_edge_in_hse06_ev": 2.49}, {"from_charge": "0", "to_charge": "−1", "above_valence_edge_in_hse06_ev": 4.49, "below_conduction_edge_in_hse06_ev": 0.13}, {"from_charge": "−1", "to_charge": "0", "above_valence_edge_in_hse06_ev": 2.38, "below_conduction_edge_in_hse06_ev": 2.24}], "u_by_charge_in_hse06_ev": {"+1": 2.73, "0": -0.17}, "states_in_hse06": [{"charge": "+3", "unpaired_electrons": 0, "carriers": "some trapped elsewhere in the film", "lowest_of_the_charges_tried_at_fermi_levels": "unknown, as one charge has no reliable energy", "bonds_of_the_added_Cu": "O at 1.89, N at 1.91 Å", "new_bonds_between_anions": ["N22–N29 at 1.48 Å"], "trapped_pairs": [{"what": "two holes, in a new bond", "mainly_on": [{"atom": "N22", "from_the_added_atom_angstrom": 6.9, "bonds": "N at 1.49, Si at 1.79, Hf at 2.25, Hf at 2.34, Hf at 2.75 Å"}, {"atom": "N29", "from_the_added_atom_angstrom": 7.2, "bonds": "N at 1.49, Si at 1.78, Hf at 2.05, Hf at 2.17 Å"}]}], "other_minima": [{"uncorrected_energy_over_this_in_hse06_ev": 0.78, "unpaired_electrons": 2}, {"uncorrected_energy_over_this_in_hse06_ev": 3.34, "unpaired_electrons": 2}], "unpaired_electrons_tried_in_either_method": [0, 2], "starts": {"HSE06": 5, "r²SCAN": 21}, "largest_force_ev_per_angstrom": 0.021, "relaxed_positions_of_atoms_that_moved_over_0.15_angstrom": {"Hf2": [5.78, 0.78, 11.6], "Hf4": [1.64, 4.3, 9.17], "Hf6": [9.89, 1.99, 2.4], "Hf11": [6.98, 8.37, 8.43], "Hf16": [8.31, 0.14, 9.08], "Hf19": [10.22, 9.5, 10.95], "N22": [9.93, 0.01, 10.63], "N29": [8.42, 10.52, 10.3], "N36": [6.15, 10.85, 0.55], "N38": [-0.37, 3.24, 0.56], "O46": [7.36, 2.29, 0.4], "O47": [5.66, 5.38, 11.06], "O52": [9.14, 0.23, 2.17], "O59": [7.95, 3.66, 7.19], "O64": [8.46, 5.04, 9.37], "O67": [2.01, 4.27, -0.11], "O71": [8.48, 9.46, 0.86], "O83": [0.83, 2.4, 9.82], "O88": [6.82, 8.52, 10.4], "Si95": [9.96, 1.79, 10.55], "Si102": [7.23, 9.73, 11.37], "Cu111": [6.28, 4.17, 6.46]}}, {"charge": "+2", "unpaired_electrons": 1, "carriers": "on or beside the defect", "lowest_of_the_charges_tried_at_fermi_levels": "unknown, as one charge has no reliable energy", "formation_energy_in_r2scan_ev": -1.21, "correction_included_in_hse06_ev": 0.97, "bonds_of_the_added_Cu": "O at 1.91, O at 1.93, N at 2.02, N at 2.10 Å", "atoms_with_most_spin": [{"atom": "Cu111", "spin": 0.69}], "other_minima": [{"uncorrected_energy_over_this_in_hse06_ev": 0.26, "unpaired_electrons": 1}], "unpaired_electrons_tried_in_either_method": [1], "starts": {"HSE06": 2, "r²SCAN": 19}, "largest_force_ev_per_angstrom": 0.052, "relaxed_positions_of_atoms_that_moved_over_0.15_angstrom": {"N23": [6.27, 0.67, 9.71], "N31": [3.93, 3.74, 9.73], "O45": [5.04, 6.27, 2.1], "O47": [5.63, 5.45, 11.17], "O49": [6.47, 3.67, 9.38], "O69": [9.98, 1.73, 6.33], "Si101": [8.1, 3.61, 8.94], "Si109": [5.3, 4.79, 9.74], "Cu111": [5.23, 2.25, 9.02]}}, {"charge": "+1", "unpaired_electrons": 0, "carriers": "on or beside the defect", "lowest_of_the_charges_tried_at_fermi_levels": "unknown, as one charge has no reliable energy", "formation_energy_in_r2scan_ev": -0.92, "correction_included_in_hse06_ev": 0.34, "bonds_of_the_added_Cu": "O at 1.90, N at 1.92 Å", "unpaired_electrons_tried_in_either_method": [0, 2], "starts": {"HSE06": 2, "r²SCAN": 16}, "largest_force_ev_per_angstrom": 0.027, "relaxed_positions_of_atoms_that_moved_over_0.15_angstrom": {"N24": [4.77, 5.11, 5.87], "Cu111": [6.34, 4.17, 6.45]}}, {"charge": "0", "unpaired_electrons": 1, "carriers": "on or beside the defect", "lowest_of_the_charges_tried_at_fermi_levels": "unknown, as one charge has no reliable energy", "formation_energy_in_r2scan_ev": 1.97, "bonds_of_the_added_Cu": "O at 1.99, N at 2.04, Hf at 2.76 Å", "atoms_with_most_spin": [{"atom": "Cu111", "spin": 0.37}, {"atom": "Hf3", "spin": 0.14, "from_the_added_atom_angstrom": 3.0, "bonds": "O at 1.99, O at 1.99, N at 2.02, N at 2.21 Å"}, {"atom": "Hf17", "spin": 0.13, "from_the_added_atom_angstrom": 2.8, "bonds": "O at 1.99, N at 2.01, N at 2.10, N at 2.27, Cu at 2.76 Å"}], "unpaired_electrons_tried_in_either_method": [1], "starts": {"HSE06": 1, "r²SCAN": 14}, "largest_force_ev_per_angstrom": 0.02, "relaxed_positions_of_atoms_that_moved_over_0.15_angstrom": {"Hf3": [9.54, 3.73, 6.17], "O47": [5.66, 5.36, 11.06], "O49": [6.35, 3.52, 9.35], "O57": [7.83, 6.9, 4.11], "O59": [7.94, 3.58, 7.33], "O69": [10.0, 1.8, 6.31], "Si101": [7.94, 3.51, 9.0], "Cu111": [6.55, 4.31, 6.1]}}, {"charge": "−1", "unpaired_electrons": 0, "carriers": "on or beside the defect", "lowest_of_the_charges_tried_at_fermi_levels": "unknown, as one charge has no reliable energy", "formation_energy_in_r2scan_ev": 4.68, "correction_included_in_hse06_ev": -0.04, "bonds_of_the_added_Cu": "O at 2.13, N at 2.27, Hf at 2.59 Å", "unpaired_electrons_tried_in_either_method": [0], "starts": {"HSE06": 1, "r²SCAN": 17}, "largest_force_ev_per_angstrom": 0.02, "relaxed_positions_of_atoms_that_moved_over_0.15_angstrom": {"Hf3": [9.4, 3.76, 6.14], "Hf17": [6.08, 6.7, 4.9], "Hf18": [1.21, 6.43, 6.46], "N30": [0.0, 5.14, 7.64], "N33": [8.8, 2.13, 9.56], "O42": [2.64, 5.45, 7.69], "O47": [5.58, 5.41, 11.05], "O49": [6.33, 3.53, 9.44], "O57": [7.85, 7.05, 4.05], "O59": [7.9, 3.45, 7.41], "O69": [9.89, 1.8, 6.23], "Si101": [7.92, 3.48, 9.05], "Cu111": [6.78, 4.41, 5.88]}}]}